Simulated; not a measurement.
{"formula": "YAg2Cl5", "space_group": "C2/c", "property": "effective masses", "method": {"name": "r²SCAN+rVV10 without spin–orbit coupling or phonons, as the bare bands' conductivity masses, averaged over each edge's carriers at 300 K", "program": "The DFT code and BoltzTraP2 26.3.1", "known_error": "We have no test on bands as narrow as its holes', whose masses depend strongly on the functional, and whose real carriers often hop as small polarons, while in our tests the electrons' masses of 12 semiconductors were 8% off HSE06's."}, "notes": ["A carrier's mass is the harmonic mean over directions.", "The distance to the next band is the least at one k-point, among the states within 0.1 eV of the edge.", "Coordinates of k are in the reciprocal axes of the conventional cell.", "The remaining notes are on the crystal's structure and ground state.", "r²SCAN+rVV10 puts Cu's and Ag's filled d levels too high, so such a compound's gap is typically 1 to 2 eV too narrow, and can close."], "structure": {"cell": {"a": 12.637, "b": 6.972, "c": 9.687, "beta": 110.28}, "sites": [["Ag", "8f", 0.1203, 0.4684, 0.1966], ["Y", "4a", 0, 0, 0], ["Cl", "4e", 0, 0.8333, 0.25], ["Cl", "8f", 0.0926, 0.3212, 0.4503], ["Cl", "8f", 0.2001, 0.1423, 0.1339]], "relaxed_in": "r²SCAN+rVV10", "starting_structure": "a calculated one from the Alexandria database"}, "values": {"electron_mass_mₑ": 0.45, "electron_masses_by_direction_mₑ": {"along b": 0.4, "at 7° from [101]": 0.41, "at 9° from [10−1]": 0.56}, "electron_density_of_states_mass_mₑ": 0.44, "effective_density_of_conduction_states_at_300_K_per_cm3": 7.2e+18, "conduction_bottom_at": "Γ", "distance_to_the_next_conduction_band_eV": 0.45, "hole_mass_mₑ": 3.4, "hole_masses_by_direction_mₑ": {"at 8° from [101]": 2.2, "at 8° from [10−1]": 4.4, "along b": 5.1}, "hole_density_of_states_mass_mₑ": 3.2, "effective_density_of_valence_states_at_300_K_per_cm3": 1.5e+20, "valence_top_at": "zone-boundary point k = (1, 0, 0)", "distance_to_the_next_valence_band_eV": 0.1}, "ground_state": {"method": "r²SCAN+rVV10", "program": "dft", "energy_above_hull_meV_per_atom": 34, "magnetic_order": "none"}, "run_times": {"this_property": ["r²SCAN+rVV10 single point with band energies, 6 runs (16 atoms, 30 k-points): from 11 s (bands at 40 k-points) to 46 s (bands at 320 k-points) on 16 vCPUs (Intel Xeon), summing to 3.4 min.", "BoltzTraP2, band interpolation and Boltzmann transport (16 atoms, 6 bands, 561 irreducible k-points): 21 s on 4 vCPUs (AMD EPYC).", "Together these used 55 vCPU-minutes."]}}